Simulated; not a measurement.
{"title": "HF splitting its H–F bond, from starts over Hf and O, on fluorinated monoclinic HfO₂(001), with 7.6 bridging F per nm²", "sort": "an etchant's dissociation", "process": "chemical etching, by neutral molecules or atoms in a vacuum, with no ions, light or solvent", "equation": "the surface + HF(g) → F (on 1 Hf) + H (on 1 O)", "notation": "A star marks an atom that is bound to the rest of the solid, a dot a dangling bond, and (g) one molecule or atom in the gas.", "surface": "fluorinated monoclinic HfO₂(001), with 7.6 bridging F per nm².", "molecules": ["HF, hydrogen fluoride"], "series": [{"series": "A molecule parts over two of the surface's atoms (the proton's relay: none; the surface: fluorinated monoclinic HfO₂(001), with 7.6 bridging F per nm²; the atoms to which its halves are drawn: Hf and O)", "what_changes": "the etchant", "here": "HF"}, {"series": "A molecule parts over two of the surface's atoms (the etchant: HF; the proton's relay: none; the atoms to which its halves are drawn: a cation and O)", "what_changes": "the surface and its site", "here": "fluorinated monoclinic HfO₂(001), with 7.6 bridging F per nm²; Hf and O"}], "method": {"slab": "The slab was cut from the bulk crystal, with 4 trilayers, of which the lowest is held. Water was split on it, at places that were sought with the learned potential PET-MAD and ranked in r²SCAN+rVV10, and each OH was then replaced by F. Its back has the same ending, which is held too. For this record DFT relaxed all but the 28 held atoms of the slab's 104 (Hf₃₂O₅₆F₁₆), in a periodic cell of 10.18 by 10.37 Å at 90° (1.06 nm²) that is 27.5 Å high.", "dft": "Plane-wave PAW DFT in our DFT code, with a cutoff of 570 eV (around which the plane waves fade out), the Γ point alone, Gaussian smearing of 0.01 eV and a dipole correction. Each gas is one molecule in a box, at the same cutoff. Structures were converged on r²SCAN+rVV10's own forces, to 0.03 eV/Å unless a doubt says otherwise, by our optimiser, in which a learned potential only chooses the next point. Each energy is then a single point with a search for lower electronic states, magnetic ones included. The values in HSE06-D3(BJ), rev-vdW-DF2, RPBE and ωB97M-V are such single points on r²SCAN+rVV10's structures, and not those methods' own minima or saddles. RPBE has no dispersion term, so can put a state that dispersion binds, as it does a large adsorbed molecule, far too high. VASP 6.6.1 repeated r²SCAN+rVV10's single points, with its own PAW datasets and a cutoff of 600 eV.", "search": "Paths were searched with the potential PET-MAD (PET-MAD-S 1.6, learned from r²SCAN without spin), with D3(BJ) added. From 4 choices of reacting atoms it relaxed 80 poses with the bonds half made, tried to climb from 5 of them to saddles, and drove the bonds from 10 other starts, and found 10 paths, repeats included. The choices were of these sorts: over two bonded atoms; over two atoms that aren't bonded. One of the lowest paths was then tried in DFT. A lower path, or another reaction altogether, may exist. Any barrier between the gas and the path's start wasn't searched for in DFT. Beside those counts, a second search from 25 new starts, with another learned potential, offered DFT two further paths.", "zero_point_terms": "They are harmonic, from the vibrations of 10 atoms at and around the reacting bonds, with all the others held."}, "known_errors": ["This sort of step hasn't been checked against measurements. Where 17 saddles from the same search were set against experiments, mostly for small molecules on silicon and metals, r²SCAN+rVV10's energy from the gas was off by 0.38 eV on average (70% of their mean size), and too low in 16.", "In a random 44 steps with a whole barrier, a harder search from another seed moved that by a mean 0.04 eV (3%), and lowered no highest saddle by over 0.05 eV, but in two it found only a barrier 0.3 or 0.5 eV (5 or 48%) higher. Of eight with a partial or stray path, it lowered one by 1.05 eV (75% of those barriers' mean). Of 11 with no barrier, it gave a saddle in one. ", "Energies are electronic ones, extrapolated to no smearing, with no zero-point, thermal or entropy terms and no spin–orbit coupling. They hold for this slab and coverage, and the slab's size wasn't varied for this case."], "doubts": ["Some of these results are doubtful; see the notes after them."], "reacting_bonds": {"mechanism_searched": "The molecule's F is drawn towards Hf, but may end elsewhere. Its H is drawn towards O, but may end elsewhere.", "site_and_mechanism": "over two bonded atoms", "bonds_to_break": ["F105–H106"], "pairs_that_the_search_drew_together": ["Hf89–F105", "O99–H106"]}, "outcome": "No barrier was found along this path. DFT followed it downhill to the reacted state. It starts 0.20 eV below the reactants apart, with the gas's nearest atom 2.4 Å from one of the surface's.", "values": [{"quantity": "barrier from the path's start to its end", "definition": "No saddle was found, in r²SCAN+rVV10. The other methods didn't test that.", "eV": {"r²SCAN+rVV10": 0.0}}, {"quantity": "reaction energy", "definition": "The energy of the path's end less that of the reactants apart. It's negative where the step releases energy. The product is the minimum in which this path ends, and may not be the lowest.", "eV": {"r²SCAN+rVV10": -1.67, "HSE06-D3(BJ)": -1.54, "rev-vdW-DF2": -1.43, "RPBE": -0.98, "ωB97M-V": -1.66, "r²SCAN+rVV10 in VASP": -1.71}, "agreement": "The slab's 4 methods with dispersion agree on the sign, and span 0.24 eV, or 14% of r²SCAN+rVV10's value. RPBE, without dispersion, has the same sign as r²SCAN+rVV10.", "zero_point_term_to_add_eV": {"r²SCAN+rVV10": 0.1}}], "notes": ["A separate search over sites and conformers found no product of this equation alone that lies more than 0.05 eV below this path's."], "states": {"about": "All of these are r²SCAN+rVV10's, unless a key names another method. An atom's number is its place in the cell, and a bonded neighbour is any atom within about 1.3 times the sum of the covalent radii, which at a saddle can be a mere contact. Energies count from the surface before the step, with any arriving gas far away. Stiff vibrations are the harmonic ones above 1300 cm⁻¹, of the atoms around the reacting bonds alone. A slab's gap and edges are those of the whole thin slab at its k-points, surface states and underside included, so they aren't the material's own. Where a molecule has no bound empty level, its LUMO is a state of its box. The dipole is the whole cell's, and is positive where its positive end is on top.", "in_order": [{"state": "the surface before the step", "is": "a minimum", "bonded_neighbours_Å": {"Hf89": "O99 1.92, O81 2.03, O77 2.10, O75 2.16, F103 2.09, F94 2.12", "O99": "Hf89 1.92, Hf88 1.96"}, "bader_charges_e": {"Hf89": 2.72, "O99": -1.22}, "gap_eV": {"r²SCAN+rVV10": 4.79, "HSE06-D3(BJ)": 5.96}, "band_edges_from_the_vacuum_eV": {"r²SCAN+rVV10": {"highest_filled": -8.08, "lowest_empty": -3.28}, "HSE06-D3(BJ)": {"highest_filled": -8.86, "lowest_empty": -2.9}}, "dipole_e_Å": 0.01}, {"state": "the arriving gas", "is": "a molecule of HF", "lengths_Å": {"F105–H106": 0.92}, "stiff_vibrations_per_cm": [4095], "bonded_neighbours_Å": {"F105": "H106 0.92", "H106": "F105 0.92"}, "bader_charges_e": {"F105": -0.72, "H106": 0.72}, "homo_lumo_gap_eV": {"r²SCAN+rVV10": 9.73, "HSE06-D3(BJ)": 10.74}}, {"state": "the path's start", "is": "no minimum, but the point from which DFT's free relaxation began, as the potential's search placed it", "energy_eV": -0.2, "lengths_Å": {"F105–H106": 0.92, "Hf89–F105": 4.22, "O99–H106": 2.37}}, {"state": "the path's end", "is": "a minimum", "energy_eV": -1.67, "lengths_Å": {"F105–H106": 2.22, "Hf89–F105": 1.92, "O99–H106": 0.97}, "stiff_vibrations_per_cm": [3777], "bonded_neighbours_Å": {"Hf89": "F105 1.92, F94 2.09, F103 2.11, O81 2.04, O99 2.12, O77 2.22, O75 2.32", "O99": "H106 0.97, Hf88 2.08, Hf89 2.12", "F105": "Hf89 1.92", "H106": "O99 0.97"}, "bader_charges_e": {"Hf89": 2.81, "O99": -1.27, "F105": -0.71, "H106": 0.63, "sum over the atoms from the gas": -0.08}, "gap_eV": {"r²SCAN+rVV10": 4.77, "HSE06-D3(BJ)": 5.94}, "dipole_e_Å": -0.01}]}, "structures": {"about": "Positions in Å of the reacting groups and the atoms that hold them, with the vacuum along +z. The minima and saddles are r²SCAN+rVV10's. The slab is periodic in its plane, so two bonded atoms may be printed a cell apart.", "the path's start": "O75 2.70 1.29 13.67; O77 3.16 -1.24 13.94; O81 5.06 1.66 14.68; Hf88 1.66 2.78 15.03; Hf89 3.71 0.27 15.28; F94 5.36 -0.96 15.76; O99 2.49 1.44 16.23; F103 2.72 -1.18 16.41; F105 2.99 1.05 19.37; H106 2.59 1.34 18.59", "the path's end": "O75 2.67 1.31 13.75; O77 3.21 -1.24 13.98; O81 5.05 1.65 14.63; Hf88 1.60 2.83 14.89; Hf89 3.81 0.27 15.49; F94 5.39 -1.09 15.67; O99 2.18 1.38 16.27; F103 2.67 -1.23 16.43; F105 4.47 0.78 17.22; H106 2.41 1.61 17.18"}, "notes_on_the_results": {"doubts": ["A form in which half of the F have changed places with O is lower by about 0.01 eV for each F."]}, "run_times": ["search for the step's paths with the learned potential PET-MAD and D3(BJ) (106 atoms): 661 s on 16 vCPUs (AMD EPYC).", "starts for a second search with the learned potential PET-MAD and D3(BJ) (106 atoms): 430 s on 8 vCPUs (AMD EPYC).", "searches for saddles and their ends with a learned potential, and not DFT (106 atoms): 31 s on one shared H100.", "single points on a second search's paths with the learned potential PET-MAD and D3(BJ) (106 atoms): 71 s on 4 vCPUs (AMD EPYC).", "r²SCAN+rVV10 relaxation in our DFT code, with the learned potential PET-MAD choosing the steps, 4 runs (104 to 106 atoms): 54 to 425 s each on 16 vCPUs (AMD EPYC, Intel Xeon).", "r²SCAN+rVV10 single point in our DFT code, with a search for lower electronic states, 6 runs (104 to 106 atoms): 104 to 163 s each on 16 vCPUs (AMD EPYC, Intel Xeon).", "r²SCAN+rVV10 relaxation of a molecule in our DFT code, with the learned potential PET-MAD choosing the steps (2 atoms): 11 s on 8 vCPUs (AMD EPYC).", "r²SCAN+rVV10 single point of a molecule in our DFT code, with a search for lower electronic states (2 atoms): 17 s on 8 vCPUs (AMD EPYC).", "r²SCAN+rVV10 search for saddles and their ends in our DFT code, with the learned potential PET-MAD choosing the steps (106 atoms): 320 s on 16 vCPUs (AMD EPYC).", "search for the lowest product with the learned potential PET-MAD and D3(BJ) (106 atoms): 375 s on 16 vCPUs (AMD EPYC).", "rev-vdW-DF2 single point of a molecule in our DFT code, with a search for lower electronic states (2 atoms): 9 s on 8 vCPUs (AMD EPYC).", "RPBE single point of a molecule in our DFT code, with a search for lower electronic states (2 atoms): 6 s on 8 vCPUs (AMD EPYC).", "HSE06-D3(BJ) single point of a molecule in our DFT code, with a search for lower electronic states (2 atoms): 12 s on 8 vCPUs (AMD EPYC).", "ωB97M-V single point of a molecule in our DFT code, with a search for lower electronic states (2 atoms): 30 s on 8 vCPUs (AMD EPYC).", "rev-vdW-DF2 single point in our DFT code, with a search for lower electronic states, 2 runs (104 to 106 atoms): 61 to 67 s each on 16 vCPUs (AMD EPYC).", "RPBE single point in our DFT code, with a search for lower electronic states, 2 runs (104 to 106 atoms): 49 to 68 s each on 16 vCPUs (AMD EPYC).", "HSE06-D3(BJ) single point in our DFT code, with a search for lower electronic states, 2 runs (104 to 106 atoms): 21 to 26 s each on one H200.", "ωB97M-V single point in our DFT code, with a search for lower electronic states, 2 runs (104 to 106 atoms): 38 to 53 s each on one H200.", "r²SCAN+rVV10 force constants by finite differences in our DFT code, 2 runs (104 to 106 atoms): 461 to 586 s each on 16 vCPUs (AMD EPYC).", "r²SCAN+rVV10 force constants by finite differences in our DFT code (2 atoms): 25 s on 8 vCPUs (AMD EPYC)."]}